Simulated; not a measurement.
{"formula": "MnFe2F6", "space_group": "P4_2/mnm", "property": "refractive index and optical absorption", "method": {"name": "r²SCAN+U by independent particles, moved to HSE06's gap, without excitons, local fields, phonons or spin–orbit coupling", "program": "dft", "known_error": "We have no test on magnets, and in our tests on 54 other crystals with direct gaps over 1.2 eV, it missed the refractive index measured below the gap by 3% on average."}, "notes": ["In a magnet one shift for all transitions is crude, and those within an ion's own shell, which colour many such crystals, are missing.", "The onsets share the error of HSE06's gap. In our tests on 44 magnetic insulators of 3d metals, HSE06 missed the measured gap, mostly an edge of absorption, by 0.7 eV on average, and was usually too wide.", "The remaining notes are on the crystal's structure and ground state.", "In our tests on five chlorides and bromides, the gap in r²SCAN with a U was up to 1.5 eV too narrow. We have tested no fluoride, whose gap may be several eV too narrow.", "r²SCAN+U can choose the wrong magnetic order, or give one to a crystal that really has none."], "structure": {"cell": {"a": 4.768, "c": 9.95}, "sites": [["Mn", "2a", 0, 0, 0], ["Fe", "4e", 0, 0, 0.3334], ["F", "4f", 0.3071, 0.3071, 0], ["F", "8j", 0.2986, 0.2986, 0.3322]], "relaxed_in": "r²SCAN+U (U = 1.7 eV on Mn and 2.5 eV on Fe)", "starting_structure": "a calculated one from the Alexandria database"}, "values": {"refractive_index_at_long_wavelengths": 1.54, "electronic_permittivity": 2.36, "refractive_index_at_589_nm": 1.55, "refractive_index_at_589_nm_by_polarisation": {"across c": 1.55, "along c": 1.56}, "birefringence_at_long_wavelengths": 0.009, "birefringence_at_589_nm": 0.009, "abbe_number": 55, "onset_of_direct_absorption_at_1_per_μm_eV": 4.89, "onset_above_band_gap_eV": 1.32, "onset_of_direct_absorption_at_10_per_μm_eV": 5.49, "direct_absorption_at_589_nm_per_μm": 0, "efficiency_of_an_ideal_solar_cell_0.5_μm_thick_by_direct_absorption_percent": 0.0}, "ground_state": {"method": "r²SCAN+U", "program": "dft", "energy_above_hull_meV_per_atom": 2, "magnetic_order": "antiferromagnetic"}, "notes_on_the_results": {"notes": ["Every transition is moved up by 0.67 eV, which makes the least direct gap 3.61 eV, as in HSE06. The band gap in HSE06 is 3.57 eV, and without phonons nothing is absorbed between the two.", "The transition across r²SCAN+U's least direct gap, at Γ, is forbidden or nearly so: its Kane energy 2|p|²/m is under 0.01 eV. No transition at that point up to 3.0 eV higher has a mean Kane energy of 1 eV.", "Direct absorption that is under 1 per μm, but can still matter in a thick piece, begins at the least direct gap of 3.61 eV.", "Some polarisation reaches 1 per μm at 4.80 eV, and at 5.06 eV all of them do, a spread of 0.27 eV. By axis, it is first reached at 5.06 eV across c and 4.80 eV along c.", "Up to 11 eV, the mean ε₂, smoothed, has peaks of 0.54 at 5.6 eV, 0.61 at 6.8 eV, 1.8 at 9.0 eV and 2.0 at 10.5 eV."]}, "run_times": {"this_property": ["HSE06 single point with band energies (18 atoms, 75 k-points, bands at 5 k-points, spin-polarised): 92 s on 16 vCPUs (AMD EPYC).", "r²SCAN+U single point with independent-particle optics, 2 runs (18 atoms, 192 k-points, spin-polarised): 32 s (1 k-point for the optics, 58 empty bands) and 7.3 min (81 empty bands) on 16 vCPUs (AMD EPYC).", "Together these used 2.5 vCPU-hours."]}}